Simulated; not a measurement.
{"formula": "CePtSn", "space_group": "Pnma", "property": "magnetic moments under pressure", "method": {"name": "r²SCAN, from cells of slightly less and more volume with the shape and atoms relaxed, at 0 K", "program": "dft", "known_error": "In our tests of r²SCAN on three strongly magnetic metals, the net moment's fall with pressure was within 12% of the measured one in two of them, but three times too small in YFe₂, and in 29 crystals whose d ln m/d ln V was 1 or more, another meta-GGA found no magnetic order in half, and typically differed by a factor of two in the rest."}, "notes": ["The values leave out spin–orbit coupling.", "The remaining notes are on the crystal's structure and ground state.", "r²SCAN leaves the 4f electron of trivalent Ce at the Fermi level, which can make an insulator a metal. A partly filled 4f shell has several states in r²SCAN, and a calculation can end in one that is up to 0.1 eV per atom above the lowest.", "r²SCAN can give a metal moments that are too large, or that the real one lacks, and can choose the wrong order."], "caution": "The crystal's structure or ground state is in some doubt; see the notes after the results.", "values": {"log_moment_slope_with_log_volume": 0.8, "hydrostatic_bulk_modulus_GPa": 98.4}, "structure": {"cell": {"a": 7.489, "b": 4.658, "c": 8.039}, "sites": [["Ce", "4c", 0.0131, 0.25, 0.1977], ["Pt", "4c", 0.2861, 0.25, 0.9112], ["Sn", "4c", 0.1764, 0.25, 0.5842]], "relaxed_in": "r²SCAN", "starting_structure": "a measured one from the Crystallography Open Database"}, "ground_state": {"method": "r²SCAN", "program": "dft", "energy_above_hull_meV_per_atom": 0, "magnetic_order": "antiferromagnetic", "kind_of_order_is_decided_in_this_method": false}, "notes_on_the_results": {"notes": ["With 2% less and more volume (steps of 0.02 in ln V), and the shape and atoms relaxed, in the same magnetic order, the pressure changes by +2.06 and −1.88 GPa, which is a bulk modulus of 98.4 GPa. Each 1% of volume changes a by 0.47%, b by 0.29% and c by 0.24%.", "The integral of the spin density's size, which is 0.36 μB per atom, changes by −1.70% when squeezed and by +1.51% when stretched, so d ln m/d ln V is 0.80.", "The remaining notes are on the crystal's structure and ground state.", "The crystal's relaxation began in space group Pna2_1 with 12 atoms in the primitive cell, and ended within 0.03 Å of the higher symmetry of space group Pnma.", "The magnetic order is undecided, since the lowest states are too close to rank with confidence."]}, "run_times": {"this_property": ["r²SCAN relaxation in a fixed cell, 7 runs (24 atoms, 160 k-points, spin-polarised): from 3.7 min (1 step) to 15 min (4 steps) on 16 vCPUs, summing to 80 min."]}}